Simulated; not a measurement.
{"step": "SiH(CH3)3* → SiH(CH3)2* + CH3*", "covered_by": "O*, 10 in the cell, or 9.8 a nm²", "face": "Ru(0001)", "about": "Part of a network of reactions for the thermal atomic layer deposition of Ru on itself. The slab was cut from the crystal at rev-vdW-DF2's lattice (a = 2.711, c = 4.276 Å), and is 6.4 Å thick, with its lowest 50% of atoms held. In rev-vdW-DF2's tests of this slab with Cl, CO and an adatom, a finer k-mesh than the energies' moved an energy of adsorption by up to 0.01 eV (0.5%), a wider cell (where the site was the same) by 0.01 eV (0.6%), and more held layers by 0.07 eV (3.3%), where the percentages are of those energies' mean size.", "method": "Plane-wave PAW DFT in our DFT code. rev-vdW-DF2 made the structures and vibrations, from starts that learned potentials proposed, and r²SCAN+rVV10, optB88-vdW and RPBE are single points on those structures. optB88-vdW is close kin to rev-vdW-DF2, so their agreement shows little. RPBE has no dispersion, so it binds large fragments too weakly, to the slab and to each other. A star marks what is adsorbed. Energies are electronic, with no zero-point energy unless they say so. PET-MAD ran with D3 dispersion. The slab is Ru64, with its lowest 32 atoms held, in a cell of 1.02 nm² by 25 Å, with a dipole correction. Its k-mesh is 2×2 shifted for structures and 3×3 shifted for energies, which are extrapolated from a Gaussian smearing of 0.2 eV. Each energy had a search for lower electronic states. rev-vdW-DF2's also tested for a magnet, and the other methods have spin only where it found one. In a bond or a structure the slab's atoms are marked (s) and the layer's (l), and z is from the slab's highest atom under the layer alone. Atoms count as bonded within 1.22 times the sum of their covalent radii plus 0.1 Å, and hollows of different stacking aren't told apart. Wavenumbers are with the slab held still, so by the reduced mass the stretch of a bond to one of its atoms is too low, by up to about half where that atom is much the lighter. The layer is held still too, so the stretch of a heavy atom's bond to one of its light atoms can be several times too low. The layer's copies are spectators, and whatever the equation names is added to them. Every structure has that same count, which stay whole on the slab but are arranged anew, and its energy is taken against the layer alone, as its own search arranged it, which needn't be the lowest way. What is added can squeeze the spectators into the rest of a small cell, which can cost more than on a wide face at this coverage. Only a metal atom that is added, bare or in a complex, may bond to spectators, and not if one of its ligands is their like. Any other bond to one counts as another species, and so as another step. Whether such a layer would form, or last at a process's temperature, isn't tested here. Each reactant and product is at its lowest found, in a cell of its own with the whole layer. But SiH(CH3)3* was sought by landing the free molecule, so a lower form may lie behind a barrier. A path may pass through such a form, and the values still count from the given one.", "the_layer_alone_in_rev-vdW-DF2": {"copies_by_their_bonds": {"O to 3 Ru": 10}}, "search": "The learned potential PET-MAD began 36 scans and 80 guesses with the bonds half made, tried tops in 64 further arrangements of the spectators, and refined the lowest. DFT tried 2 of its lowest paths, and a lower one may exist. Moves between sites, of the spectators too, are taken to be faster than the step.", "known_errors": ["Against 15 barriers of small molecules on Ru, Rh, Ir and NiAl, derived from measurements (three are those of functionals that match molecular beams, one of them RPBE), the mean absolute error was 0.41 eV (46% of the mean size) in rev-vdW-DF2, 0.50 (55%) in r²SCAN+rVV10, 0.35 (39%) in optB88-vdW and 0.16 (18%) in RPBE. On average rev-vdW-DF2 put the 7 from the gas 0.56 eV (77%) too low, the 5 splittings on the surface 0.29 eV (31%) too low and the 3 recombinations 0.28 eV (22%) too high. In rev-vdW-DF2, 29 differences between them of over 0.2 eV (0.87 on average) were 58% off, and 86% had the right sign. So rev-vdW-DF2 missed our pass mark (0.2 eV and 25%, with differences under 50% off and 85% right in sign). RPBE met it. Trends between faces are barely tested. No measured case had a halogen, a precursor or a large ligand, or was on Mo or a silicide.", "That check is of clean faces. Among spectators only two values were checked, water's binding among O on Ru and CO's barrier to burning among O on Rh (with 0.44 of a layer, against the measured 0.5), and the mean absolute error was 0.18 eV (20% of the mean size) in rev-vdW-DF2, 0.33 (37%) in r²SCAN+rVV10, 0.18 (21%) in optB88-vdW and 0.27 (30%) in RPBE. These are too few for a pass.", "A lower arrangement may exist. A fragment that is no step's reactant has seldom had such a start.", "Of 161 random states and tops on covered faces, a search twice as long from another seed found one lower by over 0.1 eV for 29 (18%), by 1.12 eV at most, and only a higher one for 25. It found one for 1 of the 2 that had none.", "In 14 random cases with no spin in the narrower cells, VASP's r²SCAN+rVV10 gave the saddles' heights over their two ends within 0.008 eV of this program's on average (1.0% of their mean size), and 0.04 eV at worst."], "outcome": "The top is a saddle that was converged on DFT's forces, with a negative curvature along its mode. DFT relaxations from its two sides gave the structures before and after it. Those could stop at 0.05 eV/Å, so either may be a shelf and no true minimum. It's the highest point of a path of several stages, not all of which DFT followed. The reactants are still whole on both sides of this saddle, so it only changes how they're bound. ", "top_above_the_reactants_eV": {"covered": {"rev-vdW-DF2": 1.55, "r²SCAN+rVV10": 1.39, "optB88-vdW": 1.72, "RPBE": 2.06, "range": "0.67 eV, 40% of their mean size (0.33 eV without RPBE)"}}, "top_above_the_free_molecule_eV": {"covered": {"rev-vdW-DF2": 0.18, "r²SCAN+rVV10": -0.12, "optB88-vdW": 0.25, "RPBE": 1.79, "range": "1.91 eV, 326% of their mean size (0.37 eV without RPBE)", "signs": "differ"}, "clean": {"r²SCAN+rVV10": -0.03, "optB88-vdW": 0.51, "RPBE": 1.89}}, "rise_of_the_top_from_the_clean_face_eV": {"r²SCAN+rVV10": -0.09, "optB88-vdW": -0.26, "RPBE": -0.1, "signs": "agree"}, "rates": {"about": "By transition-state theory, at kT/h over the highest in free energy of the top and the two sides, with no tunnelling, diffusion or count of equivalent paths. Where two fragments meet, a constant is per site, and is to be multiplied by both coverages. The adsorbate's atoms vibrate harmonically on a rigid slab, with imaginary modes and those under 50 cm⁻¹ raised to that, which understates the entropy of what is loosely bound. They leave out the layer's own vibrations and the entropy of its arrangements. The products apart have no energy here, so no rise to them is counted.", "°C": [200, 300, 400], "forward": {"rev-vdW-DF2_zero_point_change_to_the_top_eV": 0.01, "rev-vdW-DF2_prefactor_over_the_top_at_300_°C_per_s": "9.0e+10", "log10_rate_constant_per_s": {"rev-vdW-DF2": [-5.6, -2.7, -0.7], "r²SCAN+rVV10": [-3.8, -1.3, 0.5], "optB88-vdW": [-7.3, -4.2, -2.0], "RPBE": [-11.0, -7.2, -4.5], "range": [7.2, 5.9, 5.0], "range_without_RPBE": [3.5, 2.9, 2.5]}}, "from_the_gas": {"about": "Of an ideal gas that is trapped at every collision, and then either leaves or takes this step, on 15 sites a nm². It assumes a free way to where the path begins, which may be a ready hole in the layer, so the real chance may be orders of magnitude lower.", "collisions_per_site_and_s_at_10_Pa": [9400.0, 8500.0, 7900.0], "log10_chance_per_collision_if_the_way_in_is_free": {"rev-vdW-DF2": [-7.7, -7.2, -6.9], "r²SCAN+rVV10": [-4.5, -4.6, -4.6], "optB88-vdW": [-8.4, -7.8, -7.4], "RPBE": [-24.9, -21.4, -18.9], "range": [20.4, 16.8, 14.3], "range_without_RPBE": [3.9, 3.2, 2.8]}}}, "in_rev-vdW-DF2": {"apart": {"SiH(CH3)3*": "H to 1 Ru"}, "along_the_path": {"before": {"eV_against_the_top_on_the_structures_mesh": -1.08, "parting_Si5–C7_Å": 1.86, "bonded": "H to 1 Ru"}, "top": {"eV_against_the_top_on_the_structures_mesh": 0.0, "parting_Si5–C7_Å": 2.14, "bonded": "Si to 2 Ru; H to 1 Ru; C to 1 Ru"}, "after": {"eV_against_the_top_on_the_structures_mesh": -0.04, "parting_Si5–C7_Å": 2.5, "bonded": "Si to 2 Ru; H to 1 Ru; C to 1 Ru"}}, "at_the_top": {"bonds_to_the_slab_Å": {"Si5–Ru(s)": [2.59, 2.62], "H6–Ru(s)": [1.66], "C7–Ru(s)": [2.34]}, "own_bonds_Å": {"C1–Si5": 1.89, "Si5–H6": 1.8, "Si5–C7": 2.14, "Si5–C11": 1.89}, "bader_charge_e": 0.33, "bader_charges_e": {"C1": -0.69, "Si5": 2.19, "C7": -0.52, "C11": -0.71}, "work_function_eV": {"the_layer_alone": 6.38, "with_it": 5.29}, "wavenumbers_cm-1": "58i 93 108 133 148 187 204 238 257 268 282 329 366 433 616 647 669 726 767 780 803 835 847 1198 1244 1257 1349 1390 1393 1399 1405 1421 1812 2887 2927 2944 2984 2993 3016 3058 3071 3076", "to_the_nearest_spectators_Å": ["H13–O(l) 2.34", "H10–O(l) 2.38", "H9–O(l) 2.54"], "structure_Å": "C1 0.00 0.00 3.42; H2 -0.45 -0.08 4.43; H3 0.60 -0.90 3.23; H4 0.68 0.87 3.42; Si5 -1.44 0.28 2.24; H6 -0.69 1.74 1.47; C7 -2.12 -1.74 2.39; H8 -2.45 -1.22 3.32; H9 -1.23 -2.34 2.59; H10 -2.99 -2.38 2.20; C11 -2.62 1.33 3.27; H12 -2.84 0.81 4.22; H13 -3.57 1.61 2.80; H14 -2.07 2.25 3.52; Ru(s) -2.37 -1.04 0.17; Ru(s) -1.13 1.37 -0.09; O(l) -5.15 2.27 1.20; O(l) -5.14 -2.57 1.21; O(l) 0.13 -4.07 1.33"}}, "doubts": ["The barrier to getting through the layer from the gas has no estimate here, and may be what limits this step."], "run_times": ["a search for a fragment's layers with the learned potential PET-MAD (82 atoms): 707 s on 16 vCPUs (AMD EPYC).", "anneals by molecular dynamics, and relaxations with a learned potential, and not DFT (74 atoms): 107 s on one shared H100.", "relaxations with a learned potential, and not DFT (74 atoms): 1 s on one shared H100.", "rev-vdW-DF2 relaxation of a slab in our DFT code, 5 runs (74 atoms): 36 to 56 s each on 16 vCPUs (AMD EPYC).", "rev-vdW-DF2 single point on a slab in our DFT code, with a search for lower electronic states, 4 runs (74 to 88 atoms): 19 to 288 s each on 16 vCPUs (AMD EPYC).", "a search for a fragment's poses with the learned potential PET-MAD (78 atoms): 871 s on 16 vCPUs (Intel Xeon).", "a search for a step's saddles with the learned potential PET-MAD, 2 runs (78 to 88 atoms): 1,568 to 2,805 s each on 16 vCPUs (AMD EPYC, Intel Xeon).", "a search for a fragment's poses among spectators with the learned potential PET-MAD (88 atoms): 335 s on 16 vCPUs (Intel Xeon).", "rev-vdW-DF2 search for a saddle and its ends in our DFT code, with the learned potential PET-MAD choosing the steps (88 atoms): 542 s on 16 vCPUs (AMD EPYC).", "r²SCAN+rVV10 single point on a slab in our DFT code, with a search for lower electronic states, 2 runs (74 to 88 atoms): 116 to 262 s each on 16 vCPUs (AMD EPYC, Intel Xeon).", "optB88-vdW single point on a slab in our DFT code, with a search for lower electronic states, 2 runs (74 to 88 atoms): 38 to 137 s each on 16 vCPUs (AMD EPYC, Intel Xeon).", "RPBE single point on a slab in our DFT code, with a search for lower electronic states, 2 runs (74 to 88 atoms): 33 to 52 s each on 16 vCPUs (AMD EPYC).", "rev-vdW-DF2 force constants of an adsorbate by finite differences in our DFT code, 3 runs (88 atoms): 385 to 1,036 s each on 16 vCPUs (AMD EPYC, Intel Xeon)."]}